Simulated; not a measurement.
{"formula": "VPd2", "space_group": "Immm", "property": "magnetocrystalline anisotropy and orbital moments", "method": {"name": "r²SCAN with spin–orbit coupling, in the projected form, by second variation, summed by tetrahedra", "program": "dft", "known_error": "On 20 ferromagnetic metals in our tests, given their measured structures and orders, it had the measured easy direction for 16 and the anisotropy constant within a factor of two for 10, but another order can reverse its sign. r²SCAN has no unique form for spins that can tilt. On 60 random magnets with small cells, in the DFT code but with smearing, older PAW data and coarser k-meshes, the spin–orbit part in its multicollinear form, which we trust less, differed from the projected form's by a median of 21%, and had the other sign for 6. In the projected form, second variation came within 10% of self-consistent runs for 56 of the 58 of those that had both."}, "notes": ["The anisotropy is for 0 K, and includes the dipolar energy. We haven't tested the orbital moments against measurements.", "The remaining notes are on the crystal's structure and ground state.", "r²SCAN can give a metal moments that are too large, or that the real one lacks, and can choose the wrong order.", "r²SCAN's large moments on V made several metals' volumes over 5% too large in our tests."], "caution": "The crystal's structure or ground state is in some doubt; see the notes after the results.", "values": {"anisotropy_constant_MJ_per_m3": 0.34, "anisotropy_energy_meV_per_magnetic_atom": 0.093, "easy_axis": "c", "hard_axis": "[1 −0.86 0]", "direction_is_clear_of_the_k_point_error": true, "orbital_moments_μB": {"spins along c": {"V": 0.016, "Pd": 0.005}, "spins along [1 0.61 0]": {"V": 0.001, "Pd": 0.004}}}, "structure": {"cell": {"a": 2.746, "b": 3.805, "c": 8.282}, "sites": [["V", "2a", 0, 0, 0], ["Pd", "4i", 0, 0, 0.3367]], "relaxed_in": "r²SCAN", "starting_structure": "a measured one from the Crystallography Open Database"}, "ground_state": {"method": "r²SCAN", "program": "dft", "energy_above_hull_meV_per_atom": 0, "magnetic_order": "antiferromagnetic"}, "notes_on_the_results": {"notes": ["In the calculated order, spins are opposed in all of the V–V pairs at 2.75 Å and in all at 3.81 Å. The real crystal's pattern can be another.", "Spin–orbit coupling is added to the collinear state by second variation. In r²SCAN the spin moments within atomic spheres are V ±1.56, Pd ±0.07 μB.", "The easiest direction is c. Spins along [1 0.61 0] cost 0.093 meV per magnetic atom more, and along [1 −0.86 0], the hardest, 0.158. The barrier between the first two is K = 0.344 MJ/m³, to within about 0.012 from the k-points and how they are summed. The order has less symmetry than the crystal, and this is for the domain whose spins are reversed by the shortest step along [1 −1 1] and kept by that along [111].", "In meV per magnetic atom, the energy along [1 0.61 0] less that along c is made of +0.075 from spin–orbit coupling in second variation with smearing, +0.005 from removing the smearing and +0.013 from the dipolar fields between the atoms (without a sample's shape). Half the change in each element's spin–orbit energy is V −0.084, Pd +0.157. That splits what two elements cause together equally between them, and would add up to the first part if second order were exact.", "Orbital moments are means over a site's atoms, projected on orthogonalised (Löwdin) atomic orbitals, in second variation, and positive where parallel to the atom's spin.", "The dipolar part is summed over the spin density of the run without spin–orbit coupling. It leaves out each atom's field on itself, taking an atom to be all the points that lie nearest to it.", "In its projected form, r²SCAN sees the spin density only along the direction that is being tested, so a tilt of the spins away from that direction has no exchange field.", "The finest k-mesh has 4,096 points. The directions' energies are summed on it by tetrahedra, which have no smearing but converge more slowly with the k-mesh. The density, the spin and orbital moments and the elements' shares have a Gaussian smearing of 0.1 eV. The PAW data and the cutoff, of 429 eV, are the defaults of the DFT code.", "The remaining notes are on the crystal's structure and ground state.", "Learned potentials relaxed some other structures of this formula and put them higher, and DFT didn't calculate them, so one may still be lower.", "In its magnetic order, a distortion strains the crystal by up to 0.3%, which is averaged out in the structure that is given."]}, "run_times": {"this_property": ["r²SCAN single point (6 atoms, 8×8×8 k-mesh, spin-polarised): 23 s on 4 vCPUs (Intel Xeon).", "NumPy and SciPy, dipolar sum over the spin density: 2 s on 4 vCPUs (Intel Xeon).", "r²SCAN single point with force-theorem magnetic anisotropy, continued from the converged state (6 atoms, 8×8×8 k-mesh, 16×16×16 k-mesh for the non-self-consistent bands, spin-polarised): 5.7 min on 4 vCPUs (Intel Xeon).", "Together these used 24 vCPU-minutes."]}}